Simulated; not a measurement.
{"formula": "Zr2Se", "space_group": "P4/nmm", "property": "electric field gradients and quadrupole couplings", "method": {"name": "r²SCAN", "program": "dft", "known_error": "In our tests on 74 crystals, none a known magnet or with a U, 83 quadrupole couplings lay typically 10% from the measured ones, but small ones can be far off, and in four salts with nearly degenerate d orbitals Fe's Mössbauer splittings were mostly 1.6 to 3 times too large."}, "notes": ["The gradients are for atoms at rest. Vzz is the tensor's principal value of largest size. A coupling is the size of eQVzz/h, for the isotope's tabulated quadrupole moment Q (Stone, IAEA, INDC(NDS)-0833, 2021). A site's number counts its element's sites in the structure's order.", "The gradients are those of the magnetic state, whose order, uneven filling of the orbitals or slight distortion can give a site a gradient or an asymmetry that the structure's symmetry forbids. Where it makes a site's atoms differ, the largest is given. An NQR line leaves out the hyperfine field of that order, which would split it.", "The remaining notes are on the crystal's structure and ground state.", "r²SCAN can give a metal moments that are too large, or that the real one lacks, and can choose the wrong order."], "caution": "Some of these results are doubtful; see the notes after them.", "structure": {"origin_choice": 2, "cell": {"a": 3.73, "c": 9.319}, "sites": [["Zr", "2c", 0.25, 0.25, 0.0753], ["Zr", "2c", 0.25, 0.25, 0.714], ["Se", "2c", 0.25, 0.25, 0.3774]], "relaxed_in": "r²SCAN", "starting_structure": "a calculated one from the Alexandria database"}, "values": {"sites": {"Zr1": {"Vzz_1e21_V_per_m2": 2.5, "asymmetry": 0.0, "Vzz_axis": "along c (towards a neighbouring Se)", "isotope": "91Zr", "quadrupole_coupling_size_MHz": 10.6, "highest_NQR_line_MHz": 3.19}, "Zr2": {"Vzz_1e21_V_per_m2": -0.31, "asymmetry": 0.0, "Vzz_axis": "along c", "isotope": "91Zr", "quadrupole_coupling_size_MHz": 1.33, "highest_NQR_line_MHz": 0.398}, "Se": {"Vzz_1e21_V_per_m2": 0.49, "asymmetry": 0.0}}}, "ground_state": {"method": "r²SCAN", "program": "dft", "energy_above_hull_meV_per_atom": 72, "magnetic_order": "ferromagnetic", "kind_of_order_is_decided_in_this_method": false}, "notes_on_the_results": {"notes": ["At Zr2, a coarser mesh of k-points changes the gradient by 6%.", "At Se, a coarser mesh of k-points may change the gradient by up to a quarter, or by 0.04 × 10²¹ V/m² where it is small.", "The remaining notes are on the crystal's structure and ground state.", "The crystal lies 72 meV per atom above another structure of this formula, a measured one (COD 2107069) in space group Pnnm.", "The magnetic order is undecided, since the lowest states are too close to rank with confidence."]}, "run_times": {"this_property": ["r²SCAN single point with electric field gradients, 2 runs (6 atoms, spin-polarised): 33 s (1,440 k-points) and 37 s (2,904 k-points) on 16 vCPUs."]}}